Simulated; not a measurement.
{"property": "binding energies and charge levels of a defect pair", "host": "monoclinic HfO₂", "formula": "HfO2", "space_group": "P2_1/c", "defect": "Sn on a site of Hf next to an interstitial F", "symbol": "Sn_Hf–F_i", "method": "The defects' values and the gaps are calculated by DFT, and not measured. The main ones are the hybrid HSE06's, with PBE0's and r²SCAN's beside them where those were obtained. The program is the DFT code, a plane-wave PAW code, at 420 eV, with one mean-value k-point in each supercell. In every functional the cell is held at r²SCAN's lattice, and the host's sites and the distances between them are r²SCAN's. At each charge r²SCAN relaxed many starts in the small cell (sites, bonds made or broken, spins and random moves), and the best of those in the main cell. HSE06 then relaxed the best few at the charges that might be stable, with further starts where a carrier might settle on one atom. PBE0, whose gap is wider, relaxed HSE06's lowest states again. Charged cells have Kumagai and Oba's correction (Phys. Rev. B 89, 195205), by our own code, with the static permittivity. Band edges are the perfect crystal's in the same functional, a hybrid's from a coarse mesh plus r²SCAN's change to a fine one, and they aren't shifted to the measured gap. As a check of the size, r²SCAN's lowest structures were relaxed again in the large cell. There is no spin–orbit coupling, dispersion term or vibrational energy. Each run's spin is collinear and fixed. Open shells with no net spin were tried only on dangling bonds in a covalent crystal, or where some moments had turned over by themselves. Holes on separate anions were mostly tried only with parallel spins, so their net spin is undecided.", "known_error": "Against 60 measured levels of pairs, most of them in Si and none a deep one in an oxide, this method's HSE06 missed by 0.09 eV on average and by at most 0.42, so close levels or spins may be in the wrong order, and 14 of the 60 came out metastable or at or beyond a band's edge. Against 18 measured binding energies HSE06 missed by 0.21 eV on average and by at most 0.74, nearly always binding too strongly. Other functionals' values weren't checked against measurements. Levels in wide-gap oxides and nitrides are probably less sure, since they move with the share of exact exchange. The large cell moved about 95% of r²SCAN's levels and bindings by 0.09 eV or less, though it tends to move a layered host's further. Searching 61 defects again, with three times the random moves, found a lower state in HSE06 for 5 of them, by 0.2 to 0.5 eV, and at 7 of 183 stable charges.", "definitions": "The two parts are nearest neighbours of their kinds of site, and an interstitial lies beside its partner or on an atom beside it. A binding energy is the separate parts' energy less the pair's, so it's positive where they attract. At a fixed charge the parts share it in the cheapest way that their counted states allow, which may leave a hole (h⁺) or an electron (e⁻) to the crystal. At a given Fermi level each has its own stable charge, and electrons come and go at that level. A neutral defect is the lowest of its neutral state and its charged ones with their carriers given to the crystal, at the band's edge or self-trapped. Each charge has the lowest sites, shape and spin that were found for it, so a level may join states on unlike sites. Levels are thermodynamic. Stable charges, structures and unlabelled values are HSE06's. A level at or just beyond an edge is of a localised state, and may lie inside the real gap, above all where HSE06's is too narrow. Another functional's values are for the same charges, from its own valence band, and may lie outside its own gap. They're left out where no such state was obtained in it, or its lowest isn't counted. A state isn't counted if a carrier has over 30% of its weight spread on the far half of the atoms, so shallow, hydrogen-like levels are missing, and such a donor or acceptor shows as charged across the gap. Nor is one in which the host breaks down at an extreme charge, by joining its anions with more holes than the parts bring or by further atoms leaving their sites, though most that have a milder charge's shape do count, as do most pairs with v_O at +2. Such states weren't searched in full. A state's energy is its cell's less the perfect cell's, with its electrons exchanged at the valence band's top and no reservoir for its atoms. Its nearest atoms are in Å from its middle. An atom's moment is the spin in its share of the cell, which can be a neighbour's dangling bond's. A small v is a vacancy.", "notes_with_values_in_HSE06_unless_they_name_another_method": ["Some of these results are doubtful; see the notes after them."], "band_gap_eV": {"HSE06": 5.69, "PBE0": 6.45, "r2SCAN": 4.59}, "binding_energies": {"at_fixed_charge": [{"reaction": "Sn_Hf(0) + F_i(+1) → Sn_Hf–F_i(+1)", "doubt": "Undecided, since in HSE06 it would move by -0.3 eV with the rearranged states that aren't counted.", "binding_eV": {"HSE06": 0.05, "PBE0": 0.05, "r2SCAN": 0.05, "r2SCAN_in_the_large_cell": 0.05}}, {"reaction": "Sn_Hf(0) + F_i(0) → Sn_Hf–F_i(0)", "binding_eV": {"HSE06": -0.03, "PBE0": -0.03, "r2SCAN": 0.01, "r2SCAN_in_the_large_cell": 0.0}}, {"reaction": "Sn_Hf(0) + F_i(-1) → Sn_Hf–F_i(-1)", "binding_eV": {"HSE06": 0.06, "PBE0": 0.06, "r2SCAN": 0.06, "r2SCAN_in_the_large_cell": 0.08}}, {"reaction": "Sn_Hf(-2) + F_i(-1) → Sn_Hf–F_i(-3)", "binding_eV": {"HSE06": 0.12, "PBE0": 0.13, "r2SCAN": 0.13, "r2SCAN_in_the_large_cell": 0.11}}], "by_fermi_level_in_HSE06": [{"fermi_level": "the host's own trapped hole's", "reaction": "Sn_Hf(+1) + F_i(+1) + e⁻ → Sn_Hf–F_i(+1)", "doubt": "Undecided, since in HSE06 it would move by -0.3 eV with the rearranged states that aren't counted.", "binding_eV": {"HSE06": -0.01}}, {"fermi_level": "mid-gap", "reaction": "Sn_Hf(0) + F_i(-1) → Sn_Hf–F_i(-1)", "binding_eV": {"HSE06": 0.06}}, {"fermi_level": "the conduction band's bottom", "reaction": "Sn_Hf(-2) + F_i(-1) → Sn_Hf–F_i(-3)", "binding_eV": {"HSE06": 0.12}}], "between_neutral_defects_in_HSE06": {"binding_eV": {"HSE06": -0.03}, "with_their_carriers_in_the_crystal": []}}, "stable_charges_in_HSE06": [1, 0, -1, -3], "charge_transition_levels": [{"transition": "(+1/0)", "above_valence_band_eV": {"HSE06": 0.6, "PBE0": 0.98, "r2SCAN": -0.02, "r2SCAN_in_the_large_cell": -0.01}, "below_conduction_band_in_HSE06_eV": 5.08}, {"transition": "(0/-1)", "above_valence_band_eV": {"HSE06": 1.18, "PBE0": 1.57, "r2SCAN": 0.56, "r2SCAN_in_the_large_cell": 0.54}, "below_conduction_band_in_HSE06_eV": 4.51}, {"transition": "(-1/-3)", "above_valence_band_eV": {"HSE06": 4.51, "PBE0": 4.9, "r2SCAN": 3.78, "r2SCAN_in_the_large_cell": 3.8}, "below_conduction_band_in_HSE06_eV": 1.18}], "levels_of_metastable_charges_between": [{"transition": "(-1/-2)", "above_valence_band_eV": {"HSE06": 4.8, "r2SCAN": 4.04}, "below_conduction_band_in_HSE06_eV": 0.88}, {"transition": "(-2/-3)", "above_valence_band_eV": {"HSE06": 4.21, "r2SCAN": 3.52}, "below_conduction_band_in_HSE06_eV": 1.48}], "parts_alone": {"Sn_Hf": {"stable_charges_in_HSE06": [1, 0, -2], "charge_transition_levels": [{"transition": "(+1/0)", "above_valence_band_eV": {"HSE06": 0.16, "PBE0": 0.54}, "below_conduction_band_in_HSE06_eV": 5.53}, {"transition": "(0/-2)", "above_valence_band_eV": {"HSE06": 4.54, "PBE0": 4.94, "r2SCAN": 3.82, "r2SCAN_in_the_large_cell": 3.82}, "below_conduction_band_in_HSE06_eV": 1.15}], "levels_of_metastable_charges_between": [{"transition": "(0/-1)", "above_valence_band_eV": {"HSE06": 4.76, "PBE0": 5.17, "r2SCAN": 4.01, "r2SCAN_in_the_large_cell": 4.01}, "below_conduction_band_in_HSE06_eV": 0.92}, {"transition": "(-1/-2)", "above_valence_band_eV": {"HSE06": 4.31, "PBE0": 4.71, "r2SCAN": 3.62, "r2SCAN_in_the_large_cell": 3.63}, "below_conduction_band_in_HSE06_eV": 1.37}]}, "F_i": {"stable_charges_in_HSE06": [1, 0, -1], "charge_transition_levels": [{"transition": "(+1/0)", "above_valence_band_eV": {"HSE06": 0.52, "PBE0": 0.9, "r2SCAN": -0.06, "r2SCAN_in_the_large_cell": -0.06}, "below_conduction_band_in_HSE06_eV": 5.17}, {"transition": "(0/-1)", "above_valence_band_eV": {"HSE06": 1.28, "PBE0": 1.66, "r2SCAN": 0.61, "r2SCAN_in_the_large_cell": 0.62}, "below_conduction_band_in_HSE06_eV": 4.41}]}}, "states": [{"method": "HSE06", "charge": 1, "stable_for_fermi_levels_eV": [0.0, 0.6], "net_spin_μB": 2, "structure": "One Sn lies on a 7-fold site of Hf, with 7 O at 2.04 to 2.23 Å. One F lies between the sites, with 6 O at 2.11 to 2.67 Å and 3 Hf at 2.25 to 2.53 Å. Those two atoms are 3.46 Å apart. Its largest moments, in μB, are 0.78 on O, 0.70 on O, 0.23 on O and 0.18 on F.", "energy_eV": {"HSE06": 8894.19}, "of_which_Kumagai_Oba_correction_eV": 0.054, "nearest_atoms": ["Sn -0.20 -0.18 -1.71", "F 0.20 0.18 1.71", "O 1.52 -1.21 -1.34", "O -0.84 -1.57 -3.08", "O 1.04 1.32 -2.40", "O 0.01 1.72 3.13", "O -1.67 0.97 -0.66", "O 0.84 0.96 -0.20", "O -1.21 -1.63 -0.46", "O -1.31 0.93 -3.30", "Hf -0.63 2.13 0.97", "Hf -1.05 -0.17 3.57", "O -2.18 0.97 1.94", "O 1.16 -2.10 1.20", "Hf 2.31 -0.54 0.51", "O 0.69 -1.20 3.86", "O -1.73 -1.61 2.16", "O 2.92 0.96 1.92"], "next_state_found": {"method": "HSE06", "higher_by_eV": {"HSE06": 0.06}, "net_spin_μB": 2, "structure": "One Sn lies on a 7-fold site of Hf, with 7 O at 2.05 to 2.22 Å. One F lies between the sites, with 6 O at 2.10 to 2.65 Å and 3 Hf at 2.25 to 2.54 Å. Those two atoms are 3.27 Å apart. Its largest moments, in μB, are 0.79 on O, 0.70 on O, 0.23 on O and 0.19 on F."}}, {"method": "HSE06", "charge": 0, "stable_for_fermi_levels_eV": [0.6, 1.18], "net_spin_μB": 1, "structure": "One Sn lies on a 7-fold site of Hf, with 7 O at 2.03 to 2.23 Å. One F lies between the sites, with 5 O at 2.08 to 2.56 Å and 3 Hf at 2.24 to 2.42 Å. Those two atoms are 3.15 Å apart. Its largest moments, in μB, are 0.73 on O, 0.16 on O and 0.10 on F.", "energy_eV": {"HSE06": 8894.793}, "of_which_Kumagai_Oba_correction_eV": 0, "nearest_atoms": ["Sn -0.14 -0.07 -1.57", "F 0.14 0.07 1.57", "O 1.55 -1.12 -1.18", "O -0.78 -1.48 -2.93", "O 1.10 1.41 -2.30", "O 0.92 1.09 -0.07", "O -1.61 1.04 -0.52", "O -1.17 -1.57 -0.32", "O -1.26 1.02 -3.16", "Hf -0.55 2.17 1.18", "Hf -0.93 -0.01 3.66", "O 0.06 1.74 3.23", "Hf 2.33 -0.47 0.67", "O 1.28 -2.10 1.33", "O -1.67 -1.52 2.31", "O -2.17 1.05 2.09", "O 0.77 -1.09 3.97"], "next_state_found": {"method": "HSE06", "higher_by_eV": {"HSE06": 0.06}, "net_spin_μB": 1, "structure": "One Sn lies on a 7-fold site of Hf, with 7 O at 2.04 to 2.32 Å. One F lies between the sites, with 5 O at 2.09 to 2.59 Å and 3 Hf at 2.25 to 2.39 Å. Those two atoms are 3.15 Å apart. Its largest moments, in μB, are 0.71 on O."}}, {"method": "HSE06", "charge": -1, "stable_for_fermi_levels_eV": [1.18, 4.51], "net_spin_μB": 0, "structure": "One Sn lies on a 7-fold site of Hf, with 7 O at 2.00 to 2.45 Å. One F lies between the sites, with 3 Hf at 2.13 to 2.68 Å and 7 O at 2.27 to 2.71 Å. Those two atoms are 4.33 Å apart.", "energy_eV": {"HSE06": 8895.974}, "of_which_Kumagai_Oba_correction_eV": 0.12, "nearest_atoms": ["Sn 1.56 -1.29 -0.76", "F -1.56 1.29 0.76", "O 3.25 -2.34 -0.50", "O 0.06 -0.22 0.09", "O 2.66 0.24 -1.54", "O 0.85 -2.65 -2.19", "Hf -0.75 1.34 -1.20", "O 2.30 -0.57 1.12", "O 0.41 -2.81 0.40", "Hf -1.22 3.44 1.32", "O -2.61 2.39 2.44", "O -1.80 3.10 -0.71", "O 0.52 2.43 0.38", "O 0.30 -0.13 -2.50", "O -2.98 -0.69 1.16", "O -2.48 0.27 -1.52", "Hf -3.99 0.97 1.84", "O -0.52 -0.18 2.77", "Hf 1.06 0.92 1.78", "O -0.06 2.44 2.99"], "next_state_found": {"method": "HSE06", "higher_by_eV": {"HSE06": 0.05}, "net_spin_μB": 0, "structure": "One F lies between the sites, with 3 Hf at 2.13 to 2.39 Å and 6 O at 2.25 to 2.58 Å. One Sn lies on a 7-fold site of Hf, with 7 O at 2.02 to 2.46 Å. Those two atoms are 3.45 Å apart."}}, {"method": "HSE06", "charge": -2, "stable_for_fermi_levels_eV": null, "net_spin_μB": 1, "structure": "One F lies between the sites, with 2 Hf at 2.16 to 2.21 Å, 7 O at 2.31 to 2.71 Å and 1 Sn at 2.55 Å. One Sn lies on a 7-fold site of Hf, with 7 O at 2.12 to 2.61 Å and 1 F at 2.55 Å. Those two atoms are 2.55 Å apart. Its largest moments, in μB, are 0.40 on Sn and 0.11 on O.", "energy_eV": {"HSE06": 8900.776}, "of_which_Kumagai_Oba_correction_eV": 0.384}, {"method": "HSE06", "charge": -3, "stable_for_fermi_levels_eV": [4.51, 5.69], "net_spin_μB": 0, "structure": "One F lies between the sites, with 3 Hf at 2.19 to 2.74 Å, 8 O at 2.34 to 2.82 Å and 1 Sn at 2.52 Å. One Sn lies on a 7-fold site of Hf, with 7 O at 2.22 to 2.64 Å and 1 F at 2.52 Å. Those two atoms are 2.52 Å apart. Of the host's other atoms, these have drawn together: Hf–O from 3.73 to 2.89 Å.", "energy_eV": {"HSE06": 8904.988}, "of_which_Kumagai_Oba_correction_eV": 0.821, "nearest_atoms": ["F -1.16 -0.17 0.45", "Sn 1.16 0.17 -0.45", "Hf -1.48 -2.30 0.02", "Hf -1.93 -0.17 2.52", "O 0.51 0.97 -2.41", "O 0.24 2.07 0.27", "O -0.21 -1.50 -1.29", "O -2.72 1.39 1.23", "O -0.87 -1.88 2.06", "O -3.22 -1.25 1.00", "O 2.14 -1.42 1.18", "O 2.63 -1.43 -1.73", "O 3.05 1.48 -1.55", "O 2.61 1.43 1.36", "O -2.19 1.40 -1.42", "Hf -3.73 0.27 -0.42", "O -0.22 0.90 2.85", "O -2.73 -1.24 -1.64"], "next_state_found": {"method": "HSE06", "higher_by_eV": {"HSE06": 0.12}, "net_spin_μB": 0, "structure": "One Sn lies on a 7-fold site of Hf, with 7 O at 2.14 to 2.67 Å and 1 F at 2.72 Å. One F lies between the sites, with 3 Hf at 2.20 to 2.76 Å, 6 O at 2.31 to 2.80 Å and 1 Sn at 2.72 Å. Those two atoms are 2.72 Å apart. Of the host's other atoms, these have drawn together: O–Hf from 3.57 to 2.86 Å."}}, {"method": "HSE06", "charge": -4, "stable_for_fermi_levels_eV": null, "net_spin_μB": 1, "structure": "One Sn lies on a 7-fold site of Hf, with 7 O at 2.14 to 2.70 Å and 1 F at 2.68 Å. One F lies between the sites, with 2 Hf at 2.18 to 2.27 Å, 5 O at 2.33 to 2.47 Å and 1 Sn at 2.68 Å. Those two atoms are 2.68 Å apart. Of the host's other atoms, these have drawn together: O–Hf from 3.57 to 2.83 Å. Its largest moments, in μB, are 0.24 on Hf and 0.15 on Hf.", "energy_eV": {"HSE06": 8911.247}, "of_which_Kumagai_Oba_correction_eV": 1.385}, {"method": "HSE06", "charge": -5, "stable_for_fermi_levels_eV": null, "net_spin_μB": 0, "structure": "One Sn lies on a 7-fold site of Hf, with 7 O at 2.14 to 2.72 Å and 1 F at 2.65 Å. One F lies between the sites, with 2 Hf at 2.16 to 2.27 Å, 5 O at 2.34 to 2.51 Å and 1 Sn at 2.65 Å. Those two atoms are 2.65 Å apart. Of the host's other atoms, these have drawn together: O–Hf from 3.57 to 2.81 Å.", "energy_eV": {"HSE06": 8917.493}, "of_which_Kumagai_Oba_correction_eV": 2.112}], "search": {"charges_tried": [-5, -4, -3, -2, -1, 0, 1, 2], "r2SCAN_relaxations_in_the_small_cell": 574, "r2SCAN_relaxations_in_the_main_cell": 63, "HSE06_relaxations": 39}, "host_crystal": {"lattice": "relaxed in r²SCAN", "primitive_cell_Å": ["5.1140 0.0000 -0.0063", "0.0000 5.1815 0.0000", "-0.8642 0.0000 5.2243"], "atoms_Å": ["Hf 0.8923 0.2168 1.5230", "Hf 3.3574 4.9648 3.6950", "Hf 3.7896 2.8075 1.0828", "Hf 0.4602 2.3740 4.1351", "O -0.1845 3.8465 2.7241", "O 4.4343 1.3350 2.4938", "O 4.0022 1.2557 5.1060", "O 0.2476 3.9258 0.1120", "O 1.6318 0.8613 3.4243", "O 2.6180 4.3202 1.7937", "O 2.1859 3.4521 4.4058", "O 2.0639 1.7294 0.8121"], "static_permittivity_in_r2SCAN_xx_yy_zz": [19.8, 18.3, 15.0], "supercells": {"small": {"atoms": 96, "nearest_image_Å": 10.6}, "main": {"atoms": 144, "nearest_image_Å": 12.4, "matrix": [[-1, 2, -1], [1, 2, 1], [2, -1, -1]], "k_point": [0.23, -0.23, -0.208]}, "large": {"atoms": 288, "nearest_image_Å": 15.9}}}, "notes_on_the_results": {"notes_with_values_in_HSE06_unless_they_name_another_method": ["Sn_Hf–F_i(+1) is metastable: in r²SCAN the same atoms are 1.44 eV lower as another defect, which isn't counted and wasn't itself searched. There: One Sn lies on a 7-fold site of Hf, with 6 O at 2.03 to 2.26 Å and 1 F at 2.28 Å. One F lies on a 3-fold site of O, with 2 Hf at 2.14 to 2.22 Å, 1 Sn at 2.28 Å and 5 O at 2.44 to 2.63 Å. One O lies 0.85 Å from a 3-fold site of O, with 1 O at 1.48 Å and 3 Hf at 2.18 to 2.59 Å.", "Sn_Hf–F_i(+1) was, in r²SCAN, 1.40 eV lower with its parts further apart, which isn't counted.", "In r²SCAN, at some Fermi levels, the atoms of Sn_Hf–F_i are lower as another defect of charge +2, which isn't counted. There: One Sn lies on a 7-fold site of Hf, with 6 O at 2.03 to 2.25 Å and 1 F at 2.30 Å. One F lies on a 3-fold site of O, with 2 Hf at 2.14 to 2.21 Å, 1 Sn at 2.30 Å and 5 O at 2.46 to 2.64 Å. One O lies 0.99 Å from a 3-fold site of O, with 1 O at 1.41 Å and 3 Hf at 2.29 to 2.85 Å. Its largest moments, in μB, are 0.39 on O, 0.30 on O and 0.17 on O.", "F_i(+1) is metastable: in r²SCAN the same atoms are 1.47 eV lower as another defect, which isn't counted and wasn't itself searched. There: One F lies on a 3-fold site of O, with 3 Hf at 2.15 to 2.26 Å and 5 O at 2.34 to 2.71 Å. One O lies 0.82 Å from a 3-fold site of O, with 1 O at 1.47 Å and 3 Hf at 2.15 to 2.41 Å. Those two atoms are 2.34 Å apart.", "F_i(+1) is metastable: in HSE06 the same atoms are 0.35 eV lower as another defect, which isn't counted and wasn't itself searched. There: One O lies between the sites, with 3 O at 2.05 to 2.28 Å, 3 Hf at 2.27 to 2.74 Å and 1 F at 2.35 Å. One F lies on a 3-fold site of O, with 3 Hf at 2.17 to 2.25 Å and 5 O at 2.35 to 2.66 Å. Those two atoms are 2.35 Å apart. Its largest moments, in μB, are 1.19 on O, 0.42 on O, 0.28 on O and 0.12 on O.", "F_i(0) has more of the host's atoms off their sites than at -1, so its further carriers may be held by the rearranged host as much as by the defect.", "In r²SCAN, at some Fermi levels, the atoms of F_i are lower as another defect of charge +2, which isn't counted. There: One O lies between the sites, with 1 O at 1.40 Å and 3 Hf at 2.16 to 2.76 Å. One F lies on a 3-fold site of O, with 3 Hf at 2.16 to 2.29 Å and 6 O at 2.48 to 2.76 Å. Those two atoms are 4.08 Å apart. Its largest moments, in μB, are 0.46 on O, 0.24 on O, 0.13 on O and 0.12 on O.", "In HSE06 the host traps a hole by itself, 0.10 eV from the band's edge, so a further one that a defect holds no more than 0.05 eV deeper isn't counted."]}, "run_times": ["search of many r²SCAN relaxations, four at a time, in the small cell, 11 runs (96 to 97 atoms): 2,149 to 10,805 s each on 16 vCPUs (AMD EPYC).", "r²SCAN relaxation, in the main cell, 64 runs: 79 to 445 s each on 8 vCPUs (AMD EPYC, Intel Xeon).", "HSE06 band edges, in the primitive cell (12 atoms): 17 s on 32 vCPUs (AMD EPYC).", "r²SCAN band edges, in the primitive cell, 2 runs (12 atoms): 8 to 42 s each on 32 vCPUs (AMD EPYC).", "HSE06 relaxation, in the main cell, 40 runs: 7 to 35 s each on one H100.", "r²SCAN relaxation, in the large cell: 94 s on 32 vCPUs (AMD EPYC).", "r²SCAN relaxation, in the large cell, 4 runs: 7 to 14 s each on one H100.", "PBE0 relaxation, in the main cell, 6 runs: 6 to 12 s each on one H100.", "PBE0 band edges, in the primitive cell (12 atoms): 15 s on 32 vCPUs (AMD EPYC)."]}